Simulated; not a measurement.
{"formula": "Sr3(PO4)2", "space_group": "R-3m", "property": "formation and cohesive energy", "units": {"formation energy": "eV per atom", "cohesive energy": "eV per atom"}, "notes": ["The measured volume is a single paper's, mostly at room temperature, and other papers' can differ from it by 1 or 2%.", "These energies are for 0 K, without zero-point motion, and without spin–orbit coupling unless their method names it.", "The starting structure is a measured one from the Crystallography Open Database, with 13 atoms in the primitive cell.", "A method without structure_from relaxed the crystal itself. Its time sums all of its runs on this crystal, with any search of magnetic orders. A method with structure_from starts from that ground state, whose runs its time leaves out, and so does one with relaxed_again_from, which then relaxes the crystal by its own method. Runs on elements and free atoms, which many crystals share, are mostly left out too. Machines differ, so like runs' times can differ severalfold. K-points are counted before symmetry."], "calculated": {"the local density approximation": [{"method": "LDA", "program": "our DFT code", "notes": ["Its PAW files were made for PBE, and in tests two programs' LDA formation energies typically differed by 0.01 eV per atom, and by 0.02 in oxides."], "values": {"formation energy": -3.273}, "volume_above_measured_percent": -5.0, "vCPU_hours": 0.036, "longest_run": "Our DFT code, LDA single point with band energies (13 atoms, 108 k-points, bands at 51 k-points): 9 s on 4 vCPUs (AMD EPYC)"}], "GGAs": [{"method": "BLYP", "program": "our DFT code", "values": {"formation energy": -2.927}, "volume_above_measured_percent": 7.2, "vCPU_hours": 0.037, "longest_run": "Our DFT code, BLYP relaxation (13 atoms, 108 k-points, 7 steps): 9 s on 4 vCPUs (AMD EPYC)"}, {"method": "PBE", "program": "our DFT code", "values": {"formation energy": -2.878}, "volume_above_measured_percent": 3.8, "vCPU_hours": 0.032, "longest_run": "Our DFT code, PBE relaxation (13 atoms, 108 k-points, 7 steps): 8 s on 4 vCPUs (AMD EPYC)"}, {"method": "PBEsol", "program": "our DFT code", "values": {"formation energy": -2.988}, "volume_above_measured_percent": -1.1, "vCPU_hours": 0.039, "longest_run": "Our DFT code, PBEsol single point with band energies (13 atoms, 108 k-points, bands at 51 k-points): 10 s on 4 vCPUs (AMD EPYC)"}, {"method": "revPBE", "program": "our DFT code", "values": {"formation energy": -2.714}, "volume_above_measured_percent": 7.5, "vCPU_hours": 0.037, "longest_run": "Our DFT code, revPBE relaxation (13 atoms, 108 k-points, 7 steps): 9 s on 4 vCPUs (AMD EPYC)", "notes_on_the_results": {"notes": ["Its formation energy is from fcc Sr (space group Fm-3m, ferromagnetic in revPBE, unlike the real metal), black P (space group Cmce; measured enthalpies usually start from red P or else from white P, which lies higher) and O₂ molecules."]}}, {"method": "RPBE", "program": "our DFT code", "values": {"formation energy": -2.699}, "volume_above_measured_percent": 8.9, "vCPU_hours": 0.036, "longest_run": "Our DFT code, RPBE relaxation (13 atoms, 108 k-points, 7 steps): 8 s on 4 vCPUs (AMD EPYC)", "notes_on_the_results": {"notes": ["Its formation energy is from fcc Sr (space group Fm-3m, ferromagnetic in RPBE, unlike the real metal), black P (space group Cmce; measured enthalpies usually start from red P or else from white P, which lies higher) and O₂ molecules."]}}], "GGAs with dispersion forces": [{"method": "BEEF-vdW", "program": "VASP 6.6.1", "values": {"formation energy": -2.938}, "volume_above_measured_percent": 4.9}, {"method": "optB86b-vdW", "program": "VASP 6.6.1", "values": {"formation energy": -3.082}, "volume_above_measured_percent": 0.3}, {"method": "optB88-vdW", "program": "VASP 6.6.1", "values": {"formation energy": -3.138}, "volume_above_measured_percent": 1.1}, {"method": "PBE+D3", "program": "our DFT code", "values": {"formation energy": -2.986}, "volume_above_measured_percent": 0.7, "vCPU_hours": 0.038, "longest_run": "Our DFT code, PBE+D3 single point with band energies (13 atoms, 108 k-points, bands at 51 k-points): 9 s on 4 vCPUs (AMD EPYC)"}, {"method": "rev-vdW-DF2", "program": "VASP 6.6.1", "values": {"formation energy": -3.061}, "volume_above_measured_percent": 0.5}, {"method": "revPBE+D3", "program": "our DFT code", "values": {"formation energy": -2.917}, "volume_above_measured_percent": 1.2, "vCPU_hours": 0.038, "longest_run": "Our DFT code, revPBE+D3 relaxation (13 atoms, 108 k-points, 6 steps): 7 s on 4 vCPUs (AMD EPYC)"}, {"method": "rVV10", "program": "VASP 6.6.1", "values": {"formation energy": -3.044}, "volume_above_measured_percent": 2.5}, {"method": "vdW-DF-cx", "program": "VASP 6.6.1", "values": {"formation energy": -3.038}, "volume_above_measured_percent": -0.6}, {"method": "vdW-DF2", "program": "VASP 6.6.1", "values": {"formation energy": -3.085}, "volume_above_measured_percent": 6.9}, {"method": "vdW-DF3-opt2", "program": "VASP 6.6.1", "values": {"formation energy": -3.098}, "volume_above_measured_percent": -0.2}], "meta-GGAs": [{"method": "LAK", "program": "VASP 6.6.1", "values": {"formation energy": -3.172}, "volume_above_measured_percent": 1.7}, {"method": "MS2", "program": "VASP 6.6.1", "values": {"formation energy": -2.987}, "volume_above_measured_percent": -0.1}, {"method": "revTPSS", "program": "VASP 6.6.1", "notes": ["In our tests this functional took one or more elements, which it isn't run on, to energies that seem too low by over 0.1 eV per atom. A compound could do the same."], "values": {"formation energy": -2.948}, "volume_above_measured_percent": 0.6}, {"method": "r²SCAN", "program": "our DFT code", "values": {"formation energy": -3.162, "cohesive energy": 5.84}, "volume_above_measured_percent": 0.3, "vCPU_hours": 0.073, "longest_run": "Our DFT code, r²SCAN single point with band energies (13 atoms, 108 k-points, bands at 51 k-points): 11 s on 4 vCPUs (AMD EPYC)", "notes_on_the_results": {"notes": ["Its formation energy is from fcc Sr (space group Fm-3m, ferromagnetic in r²SCAN, unlike the real metal; the moments lower it by about 8 meV per atom), black P (space group Cmce; measured enthalpies usually start from red P or else from white P, which lies higher) and O₂ molecules."]}}, {"method": "r²SCAN", "program": "VASP 6.6.1", "values": {"formation energy": -3.167, "cohesive energy": 5.83}, "volume_above_measured_percent": 0.2, "notes_on_the_results": {"notes": ["Its formation energy is from fcc Sr (space group Fm-3m, ferromagnetic in r²SCAN, unlike the real metal; the moments lower it by about 8 meV per atom), black P (space group Cmce; measured enthalpies usually start from red P or else from white P, which lies higher) and O₂ molecules."]}}, {"method": "r²SCAN+D3", "program": "our DFT code", "values": {"formation energy": -3.218}, "volume_above_measured_percent": -1.1, "vCPU_hours": 0.06, "longest_run": "Our DFT code, r²SCAN+D3 single point with band energies (13 atoms, 108 k-points, bands at 51 k-points): 11 s on 4 vCPUs (AMD EPYC)", "notes_on_the_results": {"notes": ["Its formation energy is from fcc Sr (space group Fm-3m, ferromagnetic in r²SCAN+D3, unlike the real metal; the moments lower it by about 8 meV per atom), black P (space group Cmce; measured enthalpies usually start from red P or else from white P, which lies higher) and O₂ molecules."]}}, {"method": "r²SCAN+D4", "program": "our DFT code", "values": {"formation energy": -3.206}, "volume_above_measured_percent": -0.7, "vCPU_hours": 0.051, "longest_run": "Our DFT code, r²SCAN+D4 single point with band energies (13 atoms, 108 k-points, bands at 51 k-points): 9 s on 4 vCPUs (AMD EPYC)", "notes_on_the_results": {"notes": ["Its formation energy is from fcc Sr (space group Fm-3m, ferromagnetic in r²SCAN+D4, unlike the real metal; the moments lower it by about 8 meV per atom), black P (space group Cmce; measured enthalpies usually start from red P or else from white P, which lies higher) and O₂ molecules."]}}, {"method": "r²SCAN+rVV10", "program": "our DFT code", "values": {"formation energy": -3.227, "cohesive energy": 5.97}, "volume_above_measured_percent": -1.2, "vCPU_hours": 0.076, "longest_run": "Our DFT code, r²SCAN+rVV10 single point with band energies (13 atoms, 108 k-points, bands at 51 k-points): 9 s on 4 vCPUs (AMD EPYC)", "notes_on_the_results": {"notes": ["Its formation energy is from fcc Sr (space group Fm-3m, ferromagnetic in r²SCAN+rVV10, unlike the real metal; the moments lower it by about 8 meV per atom), black P (space group Cmce; measured enthalpies usually start from red P or else from white P, which lies higher) and O₂ molecules."]}}, {"method": "SCAN", "program": "VASP 6.6.1", "values": {"formation energy": -3.186}, "volume_above_measured_percent": -1.0, "notes_on_the_results": {"notes": ["Its formation energy is from fcc Sr (space group Fm-3m, ferromagnetic in SCAN, unlike the real metal), black P (space group Cmce; measured enthalpies usually start from red P or else from white P, which lies higher) and O₂ molecules."]}}], "hybrid functionals": [{"method": "B3LYP", "program": "our DFT code", "values": {"formation energy": -3.1}, "volume_above_measured_percent": 3.8, "vCPU_hours": 0.17, "longest_run": "Our DFT code, B3LYP relaxation (13 atoms, 25 k-points, 6 steps): 16 s on 16 vCPUs (AMD EPYC)"}, {"method": "HSE06", "program": "our DFT code", "values": {"formation energy": -3.011}, "volume_above_measured_percent": 0.9, "vCPU_hours": 0.15, "longest_run": "Our DFT code, r²SCAN single point (13 atoms, 108 k-points, spin-polarised): 10 s on 4 vCPUs (AMD EPYC)", "notes_on_the_results": {"notes": ["Its formation energy is from fcc Sr (space group Fm-3m, ferromagnetic in the lowest state that our search found in HSE06, unlike the real metal; the moments lower it by about 5 meV per atom), black P (space group Cmce; measured enthalpies usually start from red P or else from white P, which lies higher) and O₂ molecules."]}}, {"method": "HSE06+D3", "program": "our DFT code", "values": {"formation energy": -3.144}, "volume_above_measured_percent": -2.6, "vCPU_hours": 0.23, "longest_run": "Our DFT code, HSE06+D3 relaxation (13 atoms, 25 k-points, 6 steps): 20 s on 16 vCPUs (Intel Xeon)", "notes_on_the_results": {"notes": ["Its formation energy is from fcc Sr (space group Fm-3m, ferromagnetic in the lowest state that our search found in HSE06+D3, unlike the real metal; the moments lower it by about 5 meV per atom), black P (space group Cmce; measured enthalpies usually start from red P or else from white P, which lies higher) and O₂ molecules."]}}, {"method": "HSEsol", "program": "our DFT code", "values": {"formation energy": -3.114}, "volume_above_measured_percent": -2.6, "vCPU_hours": 0.54, "longest_run": "Our DFT code, HSEsol relaxation (13 atoms, 25 k-points, 6 steps): 89 s on 16 vCPUs (Intel Xeon)", "notes_on_the_results": {"notes": ["Its formation energy is from fcc Sr (space group Fm-3m, ferromagnetic in the lowest state that our search found in HSEsol, unlike the real metal), black P (space group Cmce; measured enthalpies usually start from red P or else from white P, which lies higher) and O₂ molecules."]}}, {"method": "PBE0", "program": "our DFT code", "values": {"formation energy": -3.028}, "volume_above_measured_percent": 0.7, "vCPU_hours": 0.21, "longest_run": "Our DFT code, PBE0 relaxation (13 atoms, 25 k-points, 5 steps): 20 s on 16 vCPUs (Intel Xeon)"}, {"method": "r²SCAN0", "program": "our DFT code", "values": {"formation energy": -3.216}, "volume_above_measured_percent": -1.2, "vCPU_hours": 0.19, "longest_run": "Our DFT code, r²SCAN0 relaxation (13 atoms, 25 k-points, 5 steps): 14 s on 16 vCPUs (AMD EPYC)", "notes_on_the_results": {"notes": ["Its formation energy is from fcc Sr (space group Fm-3m, ferromagnetic in the lowest state that our search found in r²SCAN0, unlike the real metal), black P (space group Cmce; measured enthalpies usually start from red P or else from white P, which lies higher) and O₂ molecules."]}}, {"method": "r²SCANh", "program": "our DFT code", "values": {"formation energy": -3.184}, "volume_above_measured_percent": -0.3, "vCPU_hours": 0.2, "longest_run": "Our DFT code, r²SCANh relaxation (13 atoms, 25 k-points, 5 steps): 19 s on 16 vCPUs (Intel Xeon)", "notes_on_the_results": {"notes": ["Its formation energy is from fcc Sr (space group Fm-3m, ferromagnetic in the lowest state that our search found in r²SCANh, unlike the real metal; the moments lower it by about 15 meV per atom), black P (space group Cmce; measured enthalpies usually start from red P or else from white P, which lies higher) and O₂ molecules."]}}]}, "without_a_value": [{"methods": ["AM05 in VASP"], "why": "It ran, and gave no value of this that we count. Its report says: Elemental O couldn't be calculated in AM05, so there is no formation energy."}, {"methods": ["OFR2 in VASP"], "why": "Our set-up doesn't run it."}], "notes_on_the_results": {"notes_on_several_methods": [{"methods": ["LDA", "BLYP", "PBE", "PBEsol", "BEEF-vdW", "optB86b-vdW", "optB88-vdW", "PBE+D3", "rev-vdW-DF2", "revPBE+D3", "rVV10", "vdW-DF-cx", "vdW-DF2", "vdW-DF3-opt2", "LAK", "MS2", "revTPSS", "B3LYP", "PBE0"], "note": "Its formation energy is from fcc Sr (space group Fm-3m), black P (space group Cmce; measured enthalpies usually start from red P or else from white P, which lies higher) and O₂ molecules."}]}}